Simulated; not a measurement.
{"material": "A monolayer of In₂S₃, of α-In₂Se₃'s type, at +1% biaxial strain", "series": ["A monolayer of In₂S₃: the biaxial strain changes"], "method": "Plane-wave PAW DFT in VASP, with static nuclei and a dipole correction, for a free-standing layer. It's relaxed in r²SCAN+rVV10 at 500 eV and 9×9 k-points, and everything is relaxed again in each of r²SCAN, PBEsol and LDA. The strain is from each method's own relaxed lattice (positive is tensile), and is held. No larger cell was tried, so an antipolar or other form could lie lower. HSE06 gives single points on the r²SCAN+rVV10 structures, at 350 eV and 6×6 k-points. The RPA is a single point on PBEsol's orbitals at the r²SCAN+rVV10 structures, at 350 eV and 6×6 k-points in a cell 18 Å high, extrapolated from a response of up to 150 eV, without its long-wave term. Levels are generalised Kohn–Sham ones, on the mesh and the lines of symmetry, or for HSE06 on its mesh and at the main method's edges and valleys. Spin–orbit coupling is left out unless it's named, and starts with spin were tried in r²SCAN+rVV10. The layer's type of structure is assumed, and it may never have been made in that form. The polar form is tested by shaking it and relaxing it again without symmetry, in one cell. A reversal is the same in every cell, on the polar form's lattice. Its path is a climbing-image elastic band without symmetry, by way of the lowest of several forms that lie midway between the polarities. Any other of those that lies under that band's top gets a band too, and the lowest top, to within 1%, is the barrier. It's tested for a lower way beside it, by its curvatures or, if it's a midway form, by a shake. HSE06's barrier, like the RPA's, is only the highest of its energies at the summits and wells of r²SCAN+rVV10's path, and not its own saddle's. Real layers switch by nuclei and moving walls, so the barrier gives no coercive field or Curie temperature. The FFT grids are set by hand, so that compared runs share them, and VASP warns wherever one is under its accurate size.", "definitions": "The cell is hexagonal, with 5 atoms. In the polar form the planes are stacked as AbBcA from the bottom, so that the lower metal is fourfold and the upper one sixfold, and reversal swaps those. The polar shift is the middle anion's height over the metals' mean. A metal counts as sixfold if its second distance to that anion is under 1.38 times its first, unless both metals' are over 1.3 times and they have slid over 0.3 of the lattice constant from the stacking AbCaB. The potential's step is the electrostatic potential in the vacuum above less that below, and so is positive where the dipole points up. An electron's vacuum level is that much higher below than above. The polarisation is the dipole per area, which is ε₀ times the step. The barrier is the top of the path over the polar form, with that form's lattice held.", "known_errors": ["Against measurements, r²SCAN+rVV10's mean absolute error, as a share of their mean, is 0.4% for lattice constants (16 values; 8% in changes between like cases, with 15 of 16 the right way; mark met); 21% for polar displacements in the types of NbOI₂ and CuInP₂S₆ (8 values, mostly too low; 33% in changes between like cases, with 5 of 5 the right way; mark missed); 5% for the metals' pairing in NbOI₂'s type (3 values, mostly too high; 16% in changes between like cases, with 3 of 3 the right way; mark met); and it's right on whether one cell is polar, antipolar or centred for 17 of 17 compounds (mark met). The marks are our own, and were set beforehand. Nearly all those measurements are of bulk crystals, and some at room temperature. They don't include the lattices of SnS, SnSe, GeS or GeSe, on which the methods differ far more.", "Polarisations and barriers weren't checked against measurements. In an early sample of these monolayers, r²SCAN+rVV10's barriers differ from the RPA's by 4.6% (4 cases, mostly above, and 8% at worst). A barrier depends steeply on the lattice. Repeats with other shakes and four times the search found no lower form, and moved the relaxed barriers by up to 0.2 meV a cell in SnS, GeSe and In₂Se₃, and 2.5 meV (0.9%) in CuInP₂S₆.", "In an early sample, Quantum ESPRESSO differs from VASP by 0.1% (2 cases, mostly below, and 0.8% at worst) in the polarisation, and 3.0% (2 cases, and 47% at worst) in the barrier. Each such percentage is the sum of the differences' sizes over the sum of the values'. A later case can differ by more than the sample's worst.", "Band edges and gaps weren't checked against measurements. These methods' gaps, HSE06's included, are usually under a free layer's quasiparticle gap."], "verdict": {"r²SCAN+rVV10": "The polar form is a local minimum.", "r²SCAN": "The polar form is a local minimum.", "PBEsol": "The polar form is a local minimum.", "LDA": "The polar form is a local minimum.", "methods_agree_on_whether_it_has_a_stable_polar_form": "yes", "lower_forms": "Another form, listed below or met on the path of reversal, lies under it by at least 21 meV a cell in LDA."}, "form_relaxed_from_a_polar_start": {"r²SCAN+rVV10": {"lattice_A": [3.908], "thickness_A": 6.31, "polar_shift_A": 0.383}, "r²SCAN": {"lattice_A": [3.928], "thickness_A": 6.29, "polar_shift_A": 0.384}, "PBEsol": {"lattice_A": [3.899], "thickness_A": 6.3, "polar_shift_A": 0.398}, "LDA": {"lattice_A": [3.863], "thickness_A": 6.26, "polar_shift_A": 0.397}, "r²SCAN+rVV10_bonds_A": ["In: 1 S at 2.38, 3 S at 2.52", "In: 3 S at 2.55, 3 S at 2.78"], "tension_along_x_and_y_N_per_m": {"r²SCAN+rVV10": [1.16, 1.16], "r²SCAN": [1.14, 1.14], "PBEsol": [1.06, 1.06], "LDA": [1.12, 1.12]}, "polarisation_pC_per_m": {"r²SCAN+rVV10": -14.35, "r²SCAN": -14.16, "PBEsol": -13.13, "LDA": -13.43, "HSE06": -14.81}, "potential's_step_V": {"r²SCAN+rVV10": -1.621, "r²SCAN": -1.599, "PBEsol": -1.483, "LDA": -1.517, "HSE06": -1.673}, "gap_eV": {"r²SCAN+rVV10": 1.577, "r²SCAN": 1.566, "PBEsol": 1.139, "PBEsol with spin–orbit coupling": 1.137, "LDA": 1.1, "HSE06": 2.033}, "valence_and_conduction_edges_against_the_vacuum_above_eV": {"r²SCAN+rVV10": [-7.449, -5.873], "r²SCAN": [-7.442, -5.876], "PBEsol": [-7.065, -5.926], "PBEsol with spin–orbit coupling": [-7.062, -5.925], "LDA": [-7.216, -6.117], "HSE06": [-7.787, -5.754]}, "their_places": {"r²SCAN+rVV10": ["0.29 of the way from Γ to M", "Γ"], "PBEsol with spin–orbit coupling": ["0.33 of the way from Γ to M", "Γ"], "HSE06": ["0.29 of the way from Γ to M", "Γ"]}}, "other_forms'_energies_on_that_lattice_meV_per_cell": {"with sixfold metals and the middle anion centred (AbCaB)": {"r²SCAN+rVV10": 58.59, "r²SCAN": 120.53, "PBEsol": 55.75, "LDA": 26.96, "HSE06": 175.38}, "with sixfold metals and the middle anion off-centre": {"r²SCAN+rVV10": 2.9, "r²SCAN": 45.59, "PBEsol": 0.86, "LDA": -20.77}, "polar, but stacked as AbBaC": {"r²SCAN+rVV10": 4.21, "r²SCAN": 3.83, "PBEsol": 5.25, "LDA": 6.4}}, "reversal_with_the_lattice_held": {"barrier_meV_per_cell": {"r²SCAN+rVV10": 32.79, "r²SCAN": 52.15, "PBEsol": 38.47, "LDA": 35.21, "HSE06": 78.9, "RPA@PBEsol": 32.94}, "deeper_well": "In LDA this path passes through a deeper well, out of which the climb is greater than the barrier.", "methods_agree_that_the_top_is_above_the_polar_form": "yes", "route": {"r²SCAN+rVV10": "By the form with sixfold metals and the middle anion off-centre, with a top on each side of that.", "r²SCAN": "By the form with sixfold metals and the middle anion off-centre, with a top on each side of that.", "PBEsol": "By the form with sixfold metals and the middle anion off-centre, with a top on each side of that.", "LDA": "By the form with sixfold metals and the middle anion off-centre, with a top on each side of that. Another band has its top at 35.2 meV."}, "r²SCAN+rVV10_path": {"note": "The second half is the first one's image.", "distance_over_all_atoms_A": [0.0, 0.3, 0.6, 0.91, 1.24, 1.52, 1.83, 2.17, 2.45], "energy_meV_per_cell": [0.0, 4.6, 15.0, 26.3, 32.8, 30.7, 19.2, 5.9, 3.6], "polar_shift_A": [0.38, 0.38, 0.36, 0.32, 0.26, 0.2, 0.14, 0.06, 0.0], "potential's_step_V": [-1.62, -1.6, -1.54, -1.4, -1.21, -0.98, -0.7, -0.38, 0.0], "bonds_at_the_top_A": ["In: 1 S at 2.41, 1 S at 2.49, 2 S at 2.54", "In: 1 S at 2.52, 2 S at 2.56, 1 S at 2.72, 1 S at 2.73, 1 S at 3.00"], "largest_force_left_at_the_top_eV_per_A": 0.015}}, "r²SCAN+rVV10_structure_relaxed_from_a_polar_start": {"cell_A": [[3.3847, -1.9542, 0.0], [3.3847, 1.9542, 0.0], [0.0, 0.0, 21.0]], "fractional_positions": {"S": "0.0000 0.0000 0.3498; 0.3333 0.3333 0.5168; 0.0000 0.0000 0.6502", "In": "0.3333 0.3333 0.4033; 0.6667 0.6667 0.5939"}}, "run_times": ["r²SCAN+rVV10 relaxation in VASP, 5 runs (5 atoms): 120 to 259 s each on 8 vCPUs (AMD EPYC, Intel Xeon).", "r²SCAN+rVV10 single point and bands in VASP (5 atoms): 86 s on 16 vCPUs (AMD EPYC).", "r²SCAN+rVV10 relaxation in VASP, 6 runs (5 atoms): 293 to 1,047 s each on 16 vCPUs (AMD EPYC, Intel Xeon).", "r²SCAN+rVV10 elastic band in VASP (5 atoms): 2,243 s on 32 vCPUs (AMD EPYC).", "r²SCAN relaxation in VASP, 4 runs (5 atoms): 95 to 296 s each on 8 vCPUs (AMD EPYC).", "r²SCAN single point and bands in VASP (5 atoms): 92 s on 16 vCPUs (Intel Xeon).", "r²SCAN relaxation in VASP, 6 runs (5 atoms): 366 to 875 s each on 16 vCPUs (AMD EPYC, Intel Xeon).", "r²SCAN elastic band in VASP (5 atoms): 1,663 s on 32 vCPUs (AMD EPYC).", "PBEsol relaxation in VASP, 10 runs (5 atoms): 48 to 526 s each on 8 vCPUs (AMD EPYC, Intel Xeon).", "PBEsol single point and bands in VASP (5 atoms): 73 s on 8 vCPUs (AMD EPYC).", "PBEsol single point and bands with spin–orbit coupling in VASP (5 atoms): 208 s on 16 vCPUs (AMD EPYC).", "PBEsol elastic band in VASP (5 atoms): 754 s on 32 vCPUs (AMD EPYC).", "LDA relaxation in VASP, 12 runs (5 atoms): 28 to 1,099 s each on 8 vCPUs (AMD EPYC, Intel Xeon).", "LDA single point and bands in VASP (5 atoms): 68 s on 8 vCPUs (AMD EPYC).", "LDA elastic band in VASP, 2 runs (5 atoms): 543 to 1,056 s each on 32 vCPUs (AMD EPYC).", "HSE06 single point in VASP, 4 runs (5 atoms): 163 to 282 s each on 32 vCPUs (AMD EPYC).", "r²SCAN+rVV10 single points with spin in VASP (5 atoms): 682 s on 16 vCPUs (AMD EPYC).", "r²SCAN+rVV10 single points with spin in VASP (5 atoms): 308 s on 8 vCPUs (AMD EPYC).", "RPA single point on PBEsol's orbitals in VASP, 3 runs (5 atoms): 2,485 to 6,117 s each on 32 vCPUs (AMD EPYC).", "r²SCAN+rVV10 single points in VASP (5 atoms): 320 s on 8 vCPUs (AMD EPYC)."]}